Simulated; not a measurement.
{"formula": "Y2RhPt3Si4", "space_group": "P-4m2", "property": "Bader charges", "method": {"name": "r²SCAN, with Bader's analysis of the density", "program": "our DFT code", "known_error": "In our tests on over 100 crystals, our DFT code's and VASP's mean charges of an element differed by 0.01 e in the median, and by about 0.3 e at most, in perchlorates, where our DFT code's match a calculation with all the electrons."}, "notes": ["Sites are numbered by element in the order of the structure's list, and are given only where an element's atoms differ by 0.05 e or more.", "A Bader charge is not an oxidation state: in a salt it's usually smaller, and in an alloy it also counts how the atoms share the space.", "Our own script averages the atoms' charges, and gives any maximum of the density on a bond between two like atoms of a non-metal or metalloid to those atoms.", "Electrons between the atoms, as in an electride, count as an atom's unless the density has a maximum there.", "The values leave out spin–orbit coupling."], "values": {"mean_charges_e": {"Y": 1.8, "Rh": -0.85, "Pt": -2.11, "Si": 0.89}, "charges_of_unlike_sites_e": {"Pt1": -1.49, "Pt2": -2.42, "Si1": 1.12, "Si2": 1.12, "Si3": 0.67}, "mean_basin_volumes_Å3": {"Y": 14.6, "Rh": 18.9, "Pt": 24.5, "Si": 11.8}}, "structure": {"cell": {"a": 4.093, "c": 10.063}, "sites": [["Y", "2g", 0, 0.5, 0.2513], ["Rh", "1a", 0, 0, 0], ["Pt", "1b", 0.5, 0.5, 0], ["Pt", "2g", 0, 0.5, 0.6278], ["Si", "1c", 0.5, 0.5, 0.5], ["Si", "1d", 0, 0, 0.5], ["Si", "2g", 0, 0.5, 0.8661]], "relaxed_in": "r²SCAN", "starting_structure": "a calculated one from the Alexandria database"}, "ground_state": {"method": "r²SCAN", "program": "our DFT code", "energy_above_hull_meV_per_atom": 0, "magnetic_order": "none"}, "run_times": {"this_property": ["Our DFT code, r²SCAN single point with Bader charges (10 atoms, 576 k-points): 53 s on 4 vCPUs (AMD EPYC)."]}}